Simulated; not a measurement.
{"formula": "La5Bi", "space_group": "Cmmm", "property": "relaxed structure and formation energy", "method": {"name": "r²SCAN", "program": "our DFT code", "known_error": "On alloys and other crystals with few anions or none in our tests, it missed measured formation enthalpies by 0.05 eV per atom and volumes by 1.5% on average. Its competing phases and elements may have used any of our builds. Put on one zero, their energies agreed within 0.13 meV per atom in nine of ten, but about one magnetic run in fifty ended in another state."}, "notes": ["The values with spin–orbit coupling rest on a further run, with no atom moved and the spins started along c. All the others leave it out. In our tests on six compounds, our DFT code and VASP differed by 0.01 eV per atom on average in the coupling's effect on the formation energy.", "The hull is built from a list of measured and predicted phases of these elements, in the same method. Most of those were relaxed by a learned potential and then loosely by DFT, which in a few left the potential's cell as it was.", "Without spin–orbit coupling, which lowers free atoms of Tl, Pb, Bi and Po, the cohesive energy is too high.", "The states at the Fermi level are averaged over about 0.1 eV.", "A label such as La1 counts that element's sites, in the structure's order.", "The formation energy is relative to double hcp La and rhombohedral Bi.", "Our list of phases has no other structure of this formula, so none was compared."], "caution": "Some of these results are doubtful; see the notes after them.", "structure": {"cell": {"a": 5.028, "b": 16.463, "c": 5.035}, "sites": [["La", "2a", 0, 0, 0], ["La", "4i", 0, 0.3421, 0], ["La", "4j", 0, 0.1636, 0.5], ["Bi", "2c", 0.5, 0, 0.5]], "relaxed_in": "r²SCAN", "before_relaxation": {"source": "a calculated one from the Alexandria database", "space_group": "Cmmm", "cell": {"a": 5.026, "b": 16.283, "c": 5.051}, "sites": [["La", "2a", 0, 0, 0], ["La", "4i", 0, 0.3414, 0], ["La", "4j", 0, 0.1594, 0.5], ["Bi", "2c", 0.5, 0, 0.5]]}}, "values": {"formation_energy_eV_per_atom": -0.359, "energy_above_hull_meV_per_atom": null, "cohesive_energy_eV_per_atom": 4.02, "band_gap_eV": 0.0, "states_at_fermi_level_per_eV_per_atom": 1.18, "unenhanced_sommerfeld_coefficient_mJ_per_K2_per_mol_of_atoms": 2.77, "density_g_per_cm3": 7.2, "volume_Å3_per_atom": 34.73, "magnetic_order": "ferromagnetic", "kind_of_order_is_decided_in_this_method": true, "net_moment_μB_per_formula_unit": 0.08, "formation_energy_with_spin_orbit_eV_per_atom": -0.344, "band_gap_with_spin_orbit_eV": 0.0, "dimensions_of_bonding": 3, "is_polar": false, "nearest_neighbours_Å": {"La–Bi": 3.56, "La–La": 3.56}, "neighbours": {"La1": "4 Bi at 3.56 Å and 8 La (4 at 3.62 and 4 at 3.69 Å)", "La2": "10 La at 3.56 to 3.94 Å and 2 Bi at 3.62 Å [cuboctahedron]", "La3": "10 La at 3.56 to 3.87 Å and 2 Bi at 3.68 Å [cuboctahedron]", "Bi": "12 La (4 at 3.56, 4 at 3.62 and 4 at 3.68 Å) [cuboctahedron]"}, "lowest_mixture_of_other_formulas": null, "energy_above_that_mixture_meV_per_atom": null}, "notes_on_the_results": {"notes": ["DFT reaches this structure both by itself and after a learned potential has taken the relaxation's first steps. No distortion of lower symmetry was looked for, except any that an order of spins or orbitals brings, so the crystal may be unstable against one.", "DFT often gives a metal weak moments that the real one lacks, so this one's may not be real.", "Its states at the Fermi level have no value with spin–orbit coupling, since the ground state and the further runs with it and without it don't all have the same net moment, which may or may not be the coupling's doing."]}, "run_times": {"relaxation_and_ground_state": ["The learned potential PET-MAD, first guess at the structure, which DFT may not use (6 atoms): 14 s on 4 vCPUs (Intel Xeon).", "Our DFT code, r²SCAN single point, 7 runs (6 atoms): from 16 s (48 k-points, spin-polarised) to 3.9 min (400 k-points, spin-polarised) on 4 vCPUs, summing to 8.9 min.", "Our DFT code, r²SCAN single point, 7 runs (spin-polarised, light settings): from 7 s (12 atoms, 100 k-points) to 35 s (24 atoms, 50 k-points) on 16 vCPUs, summing to 1.7 min.", "Our DFT code, r²SCAN relaxation, 2 runs (6 atoms, spin-polarised): 21 s (192 k-points, 4 steps) and 28 s (224 k-points, 9 steps) on 16 vCPUs (AMD EPYC).", "Our DFT code, r²SCAN relaxation, 3 runs (6 atoms): from 29 s (192 k-points, 6 steps) to 41 s (72 k-points, spin-polarised, 4 steps) on 4 vCPUs, summing to 1.7 min.", "Our DFT code, r²SCAN single point with band energies (6 atoms, 400 k-points, bands at 186 k-points, spin-polarised): 41 s on 16 vCPUs (Intel Xeon).", "Our DFT code, r²SCAN single point with density of states (6 atoms, 100 k-points, 800-point k-mesh for the density of states, spin-polarised): 14 s on 16 vCPUs (AMD EPYC).", "Our DFT code, r²SCAN+SOC single point with density of states (6 atoms, 100 k-points, 800-point k-mesh for the density of states): 49 s on 16 vCPUs (AMD EPYC).", "Together these used 1.9 vCPU-hours."]}}